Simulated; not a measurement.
{"formula": "NaLi2Bi3S6", "space_group": "C2/m", "property": "effective masses", "method": {"name": "r²SCAN without spin–orbit coupling or phonons, as the bare bands' conductivity masses, averaged over each edge's carriers at 300 K", "program": "The DFT code and BoltzTraP2 26.3.1", "known_error": "Without spin–orbit coupling, masses in compounds of Tl, Pb, Bi, Po or At can be far off, and in our tests on two lead chalcogenides were about four times the measured ones or more."}, "notes": ["A carrier's mass is the harmonic mean over directions.", "The distance to the next band is the least at one k-point, among the states within 0.1 eV of the edge.", "Spin–orbit coupling on its heavy atoms can change the masses markedly.", "Coordinates of k are in the reciprocal axes of the conventional cell.", "The remaining notes are on the crystal's structure and ground state.", "Without spin–orbit coupling, the gap in r²SCAN of a compound of Pb, Bi or Po can be far wider than the real one, as it is in PbTe and Bi₂Te₃.", "With spin–orbit coupling a gap in r²SCAN is usually too narrow, so it needn't be nearer the real one than the gap without."], "values": {"electron_mass_mₑ": 0.31, "electron_masses_by_direction_mₑ": {"along b": 0.21, "at 22° from [101]": 0.22, "at 19° from [10−1]": 5.3}, "electron_density_of_states_mass_mₑ": 0.55, "effective_density_of_conduction_states_at_300_K_per_cm3": 1e+19, "conduction_bottom_at": "zone-boundary point k = (1, 0, −0.5)", "distance_to_the_next_conduction_band_eV": 0.49, "hole_mass_mₑ": 1.4, "hole_masses_by_direction_mₑ": {"at 14° from a": 1.0, "at 14° from the normal to the ab plane": 1.6, "along b": 2.0}, "hole_density_of_states_mass_mₑ": 3.1, "effective_density_of_valence_states_at_300_K_per_cm3": 1.3e+20, "valence_top_at": "near k = (0.77, 0, 0.4)", "distance_to_the_next_valence_band_eV": 0.08}, "structure": {"cell": {"a": 17.255, "b": 4.001, "c": 7.978, "beta": 102.6}, "sites": [["Na", "2a", 0, 0, 0], ["Li", "4i", 0.3353, 0, 0.6761], ["Bi", "2c", 0, 0, 0.5], ["Bi", "4i", 0.3322, 0, 0.1693], ["S", "4i", 0.17, 0, 0.093], ["S", "4i", 0.1696, 0, 0.5855], ["S", "4i", 0.4945, 0, 0.7438]], "relaxed_in": "r²SCAN", "starting_structure": "a calculated one from the Alexandria database"}, "ground_state": {"method": "r²SCAN", "program": "dft", "energy_above_hull_meV_per_atom": 6, "magnetic_order": "none"}, "run_times": {"this_property": ["r²SCAN single point with band energies, 2 runs (12 atoms, 36 k-points): 6 s (bands at 1 k-point) and 19 s (bands at 58 k-points) on 4 vCPUs (AMD EPYC).", "r²SCAN single point with band energies, 4 runs (12 atoms, 36 k-points): from 8 s (bands at 262 k-points) to 14 s (bands at 320 k-points) on 16 vCPUs (AMD EPYC), summing to 44 s.", "BoltzTraP2, band interpolation and Boltzmann transport (12 atoms, 4 bands, 569 irreducible k-points): 5 s on 4 vCPUs (AMD EPYC).", "Together these used 14 vCPU-minutes."]}}